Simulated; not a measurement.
{"series": "Cd through sheets with a divacancy", "what_changes": "the sheet", "about": "These values are gathered from the members' own records, and the series may have further members that aren't given here. A pair of members is compared in the methods that have both. The methods disagree on it if two put it in opposite orders, each by more than any stated margin, and it's otherwise too close to tell if one is within that margin. Signs are counted likewise. A percentage is null where the mean size is within the margin. Agreement between methods doesn't show that they're right.", "quantities": [{"quantity": "the barrier for one neutral atom to pass through, from where it lands on the upper face (0 where it falls into the opening; a low one can hide a deep trap, as it leaves out the energy to get away), in eV", "methods_and_checks": ["Plane-wave PAW DFT in our DFT code, on a neutral, free-standing sheet. r²SCAN+rVV10 (in TaS₂ and NbS₂, rev-vdW-DF2) relaxed the minima and paths, which the learned potential PET-MAD-S 1.6 proposed, and the other functionals are single points at its structures. The barriers are unchecked, as we found no measured one for a metal's passage through a known opening. Against related measurements, mostly on supported sheets or bulk crystals, r²SCAN+rVV10 missed two of our marks. Taking a top under the free atom's energy plus 0.3 eV as passable, it gave 4 of 5 reported outcomes (3 of them inferred with DFT's help), but not the only one that was blocked, Au at bilayer silica. For K on graphene it gave a binding 46% (0.46 eV) stronger, and a height just over 7% lower, than those on graphite, against marks of 25% and 7%. It met our marks on 6 bond lengths in graphene's holes (1.2% off on average; 4 are EXAFS fits of N-doped carbon powders) and on adatoms' sites and magnetism (5 of 6 right, but not Co's site). The search can miss a lower path or minimum. A second one, with other random starts and twice the effort, moved 5 of 58 random cases' barriers by over 0.1 eV: one down by 0.4 eV (53%), and four up by 8 to 14%. Another learned potential led DFT to a barrier over 0.1 eV lower in 2 of 27 (by 4 to 5%), and to such a deeper minimum in 1 of 28 (by 7% of its binding). Cells about twice as large moved 10 barriers by 0.05 eV on average (1.5% of their mean, but 45% of the smallest), and their binding energies by up to 7%, though the cases that depend most on the k-mesh weren't among them. In 4 cases VASP, on the same structures, differed by up to 0.02 eV in the barrier (at most 8%) and up to 0.13 eV in the binding energy (29% of that one)."], "members": [{"member": "graphene", "note": "A trap lies on the path, out of which the atom has to climb about 2.0 eV in r²SCAN+rVV10, more than the barrier from above.", "r²SCAN+rVV10": 0.9, "HSE06+rVV10": 1.16, "rev-vdW-DF2": 1.34, "RPBE": 1.71}, {"member": "monolayer h-BN", "note": "In r²SCAN+rVV10 the opening holds the atom 3.7 eV more tightly than the perfect sheet does, so getting away costs more than passing.", "r²SCAN+rVV10": 0.03, "HSE06+rVV10": 0.03, "rev-vdW-DF2": 0.04, "RPBE": 0.07}], "agreement": {"margin": 0.1, "all methods": {"on_each_member's_sign": {"agree": 1, "disagree": 0, "too_close_to_tell": 1}, "on_each_pair's_order": {"agree": 1, "disagree": 0}}, "HSE06+rVV10 against r²SCAN+rVV10": {"on_each_member's_sign": {"agree": 1, "disagree": 0, "too_close_to_tell": 1}, "on_each_pair's_order": {"agree": 1, "disagree": 0}, "mean_difference": 0.13, "mean_absolute_difference_as_percent_of_the_mean_size": 28.0, "mean_absolute_difference_in_changes_between_members_as_percent_of_their_mean_size": 29.9}, "rev-vdW-DF2 against r²SCAN+rVV10": {"on_each_member's_sign": {"agree": 1, "disagree": 0, "too_close_to_tell": 1}, "on_each_pair's_order": {"agree": 1, "disagree": 0}, "mean_difference": 0.225, "mean_absolute_difference_as_percent_of_the_mean_size": 48.4, "mean_absolute_difference_in_changes_between_members_as_percent_of_their_mean_size": 49.4}, "RPBE against r²SCAN+rVV10": {"on_each_member's_sign": {"agree": 1, "disagree": 0, "too_close_to_tell": 1}, "on_each_pair's_order": {"agree": 1, "disagree": 0}, "mean_difference": 0.425, "mean_absolute_difference_as_percent_of_the_mean_size": 91.4, "mean_absolute_difference_in_changes_between_members_as_percent_of_their_mean_size": 88.5}}}, {"quantity": "the atom's binding energy in the deepest minimum that was found at the opening with the sheet's atoms in their places, from the free atom (positive where it binds), in eV", "methods_and_checks": ["Plane-wave PAW DFT in our DFT code, on a neutral, free-standing sheet. r²SCAN+rVV10 (in TaS₂ and NbS₂, rev-vdW-DF2) relaxed the minima and paths, which the learned potential PET-MAD-S 1.6 proposed, and the other functionals are single points at its structures. The barriers are unchecked, as we found no measured one for a metal's passage through a known opening. Against related measurements, mostly on supported sheets or bulk crystals, r²SCAN+rVV10 missed two of our marks. Taking a top under the free atom's energy plus 0.3 eV as passable, it gave 4 of 5 reported outcomes (3 of them inferred with DFT's help), but not the only one that was blocked, Au at bilayer silica. For K on graphene it gave a binding 46% (0.46 eV) stronger, and a height just over 7% lower, than those on graphite, against marks of 25% and 7%. It met our marks on 6 bond lengths in graphene's holes (1.2% off on average; 4 are EXAFS fits of N-doped carbon powders) and on adatoms' sites and magnetism (5 of 6 right, but not Co's site). The search can miss a lower path or minimum. A second one, with other random starts and twice the effort, moved 5 of 58 random cases' barriers by over 0.1 eV: one down by 0.4 eV (53%), and four up by 8 to 14%. Another learned potential led DFT to a barrier over 0.1 eV lower in 2 of 27 (by 4 to 5%), and to such a deeper minimum in 1 of 28 (by 7% of its binding). Cells about twice as large moved 10 barriers by 0.05 eV on average (1.5% of their mean, but 45% of the smallest), and their binding energies by up to 7%, though the cases that depend most on the k-mesh weren't among them. In 4 cases VASP, on the same structures, differed by up to 0.02 eV in the barrier (at most 8%) and up to 0.13 eV in the binding energy (29% of that one)."], "members": [{"member": "graphene", "r²SCAN+rVV10": 1.4, "HSE06+rVV10": 1.29, "rev-vdW-DF2": 0.49, "RPBE": -0.55}, {"member": "monolayer h-BN", "r²SCAN+rVV10": 3.89, "HSE06+rVV10": 3.92, "rev-vdW-DF2": 3.3, "RPBE": 2.46}], "agreement": {"margin": 0.1, "all methods": {"on_each_member's_sign": {"agree": 1, "disagree": 1}, "on_each_pair's_order": {"agree": 1, "disagree": 0}}, "HSE06+rVV10 against r²SCAN+rVV10": {"on_each_member's_sign": {"agree": 2, "disagree": 0}, "on_each_pair's_order": {"agree": 1, "disagree": 0}, "mean_difference": -0.04, "mean_absolute_difference_as_percent_of_the_mean_size": 2.6, "mean_absolute_difference_in_changes_between_members_as_percent_of_their_mean_size": 5.6}, "rev-vdW-DF2 against r²SCAN+rVV10": {"on_each_member's_sign": {"agree": 2, "disagree": 0}, "on_each_pair's_order": {"agree": 1, "disagree": 0}, "mean_difference": -0.75, "mean_absolute_difference_as_percent_of_the_mean_size": 28.4, "mean_absolute_difference_in_changes_between_members_as_percent_of_their_mean_size": 12.9}, "RPBE against r²SCAN+rVV10": {"on_each_member's_sign": {"agree": 1, "disagree": 1}, "on_each_pair's_order": {"agree": 1, "disagree": 0}, "mean_difference": -1.69, "mean_absolute_difference_as_percent_of_the_mean_size": 63.9, "mean_absolute_difference_in_changes_between_members_as_percent_of_their_mean_size": 20.9}}}]}